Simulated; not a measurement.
{"property": "migration barrier of a dopant or an impurity", "host": "GeO2", "host_structure": "rutile", "guest": "Mn", "defect": "interstitial Mn", "charge": 3, "unpaired_electrons": 4, "choice_of_charge": "A rough first look in r²SCAN tried the charges +3, +2, +1 and 0, and set aside 0, for which it had no lowest form that held its carriers. This one was taken as the lowest of the rest over part of the gap. It needn't be the stable one at a given Fermi level.", "definition": "The highest point of the lowest path that was found on which the guest can travel without end in at least one direction, counted from the defect's lowest form (a form is a relaxed local minimum), at a fixed charge and spin. As for diffusion in equilibrium, the path needn't pass through that form, though a guest that starts there has to get out of it first. The guest may take a host atom's site while that atom stays beside it (within 3.3 Å for the lowest form, unless the path has a lower one, and about 4.7 Å on the way, or 0.3 Å more in the larger cell). It leaves out the energy to form the defect, and any trapping at others.", "method": "Plane-wave PAW DFT in our DFT code, on the host's r²SCAN lattice, with the supercell fixed and all atoms free. Forms were relaxed from many starts and joined by climbing-image elastic bands, in r²SCAN at 420 eV, in 96 sites with one mean-value k-point. The search then went on from its low forms and hops in 288 sites with one mean-value k-point. In all it took 131 relaxations and 114 bands in r²SCAN. r²SCAN's barrier is from single points on the deciding structures, at 520 eV with 2×2×2 k-points. HSE06's adds to each of those the change from r²SCAN to HSE06 in the 96-site cell, where both relaxed the forms and the bands. HSE06 had no search of its own. The number of unpaired electrons was held, and a path on which it changes could be lower. A charged cell has a uniform background, and no correction, which would nearly cancel in a barrier. There is no zero-point, thermal, spin–orbit or added dispersion term.", "known_errors": "Against measured barriers of interstitials, r²SCAN missed 13 in covalent semiconductors, mostly silicon, by 0.11 eV on average (at worst 0.75 too low); 5 of H, Li and He in TiO₂, SnO₂ and In₂O₃ by 0.42 eV on average (at worst 1.15 too low); and 10 loosely measured ones, most in nitrides, by 0.43 eV on average (at worst 1.15 too low). HSE06 did about as well. None was of a halogen or in HfO₂, ZrO₂ or Al₂O₃, and a measured barrier can include trapping or be along a harder direction. The search can miss a lower form or path. A second one, with other random starts and twice the effort, moved 3 of 97 barriers by over 0.1 eV. VASP, on the same structures, came within 0.02 eV of 18 r²SCAN barriers of closed-shell defects in hosts with a gap, on average, and 0.11 at worst.", "migration_barrier_eV": {"r2SCAN": 0.61, "HSE06": 0.63}, "r2SCAN_barrier_is_for_travel": "along [0 0 1]", "directions": {"about": "These are r²SCAN's as relaxed, and those by extent count from form A. Directions and planes are in the conventional cell, and stand for their equivalents, which together may span more dimensions than one path does. All but the lowest had a lighter search, and so are upper bounds.", "r2SCAN_barriers_by_extent_of_travel_eV": {"along [0 0 1]": 0.62, "in all three dimensions": 1.59}}, "path": {"about": "Structures and energies here are r²SCAN's as relaxed, before the final single points, and energies count from form A. A letter stands for all of a form's copies by symmetry, and a hop may be taken either way. Up to five of the lowest forms are listed, with those on the path. Other atoms than those named may lie well off their sites.", "forms": {"A": {"r2SCAN_energy_eV": 0.0, "is": "Mn between the sites. Nearest to the guest are 2 O at 1.80 Å and 4 O at 2.04 Å."}, "B": {"r2SCAN_energy_eV": 0.35, "is": "Mn between the sites. Nearest to the guest are 4 O at 1.78 to 1.94 Å."}, "C": {"r2SCAN_energy_eV": 0.74, "is": "Mn 0.9 Å from a site of Ge, with a displaced Ge atom 2.8 Å from it. Nearest to the guest are 3 O at 1.77 to 1.86 Å."}, "D": {"r2SCAN_energy_eV": 0.92, "is": "Mn on a site of Ge, with a displaced Ge atom 2.8 Å from it. Nearest to the guest are 5 O at 1.84 to 2.00 Å and 1 O at 2.25 Å."}}, "hops": [{"hop": 1, "between": ["A", "A"], "largest_moves": "Mn by 1.4 Å", "r2SCAN_energies_along_it_eV": [0.0, 0.24, 0.62, 0.24, 0.0], "is_the_highest": true}], "a_sequence_of_hops_that_repeats": [1], "at_the_highest_saddle": "Nearest to the guest are 4 O at 1.85 Å."}, "other_spins_with_energies_over_this_lowest_form": [{"unpaired_electrons": 2, "lowest_form_eV": {"r2SCAN_in_the_smaller_cell": 0.32}, "top_of_its_path_eV": {"r2SCAN_in_the_smaller_cell": 1.86}}], "r2SCAN_as_relaxed_by_sites_in_the_supercell_eV": {"96": 0.64, "288": 0.61, "96, for the larger cell's form and saddle": 0.64}, "structures": {"about": "The cells are the host's r²SCAN ones. The atoms are those within 4.5 Å of the guest, in Å from it, as r²SCAN relaxed them. The saddle needn't lie beside the lowest form.", "space_group": "P4_2/mnm (136)", "conventional_cell_ang": [[4.41, 0.0, 0.0], [0.0, 4.41, 0.0], [0.0, 0.0, 2.87]], "supercell_ang": [[8.821, 8.821, 8.609], [8.821, -8.821, -8.609], [-8.821, 8.821, -8.609]], "lowest_form": ["Mn 0.00 0.00 0.00", "O 0.92 1.54 0.00", "O -0.92 -1.54 0.00", "O 1.33 -0.80 1.32", "O -1.33 0.80 1.32", "O 1.33 -0.80 -1.33", "O -1.33 0.80 -1.33", "Ge 2.58 -0.06 0.00", "Ge -2.58 0.06 0.00", "Ge -0.02 -2.43 1.47", "Ge 0.02 2.43 1.47", "Ge 0.02 2.43 -1.47", "Ge -0.02 -2.43 -1.47", "O 0.84 1.38 2.81", "O -0.84 -1.38 2.81", "O 0.84 1.38 -2.81", "O -0.84 -1.38 -2.81", "O 0.88 -3.12 0.00", "O -0.88 3.12 0.00", "O 3.11 0.87 1.44", "O -3.11 -0.87 1.44", "O 3.11 0.87 -1.44", "O -3.11 -0.87 -1.44", "Ge 2.20 0.02 2.86", "Ge -2.20 -0.02 2.86", "Ge 2.20 0.02 -2.86", "Ge -2.20 -0.02 -2.86", "O 3.64 -1.45 0.00", "O -3.64 1.45 0.00", "O 1.38 3.64 1.43", "O -1.38 -3.64 1.43", "O 1.38 3.64 -1.43", "O -1.38 -3.64 -1.43", "O 0.89 -3.08 2.87", "O -0.89 3.08 2.87", "O 0.89 -3.08 -2.88", "O -0.89 3.08 -2.88"], "highest_saddle": ["Mn 0.00 0.00 0.00", "O -0.88 1.50 0.62", "O -1.50 -0.88 -0.62", "O 1.50 0.88 -0.62", "O 0.88 -1.50 0.62", "O 1.35 0.80 2.04", "O -1.35 -0.81 2.04", "O -0.80 1.35 -2.04", "O 0.80 -1.35 -2.04", "Ge -0.06 2.56 -0.75", "Ge 2.56 0.06 0.75", "Ge -2.56 -0.06 0.75", "Ge 0.06 -2.56 -0.75", "Ge 0.02 2.29 2.15", "Ge -0.02 -2.29 2.15", "Ge -2.29 0.02 -2.15", "Ge 2.29 -0.02 -2.15", "O 3.13 -0.87 -0.71", "O 0.87 3.13 0.71", "O -3.13 0.87 -0.71", "O -0.87 -3.13 0.71", "O -0.83 1.35 3.53", "O 1.35 0.83 -3.53", "O -1.35 -0.83 -3.53", "O 0.83 -1.35 3.53", "O -3.10 0.88 2.17", "O -0.88 -3.10 -2.17", "O 0.88 3.10 -2.17", "O 3.10 -0.88 2.17", "O -1.43 3.67 -0.73", "O 3.67 1.43 0.73", "O -3.67 -1.43 0.73", "O 1.43 -3.67 -0.73", "Ge -2.19 0.00 3.57", "Ge 0.00 2.19 -3.57", "Ge 2.19 0.00 3.57", "Ge 0.00 -2.19 -3.57", "O -1.36 3.58 2.12", "O -3.58 -1.36 -2.12", "O 3.58 1.36 -2.12", "O 1.36 -3.58 2.12"]}, "warnings_in_any_run_including_those_set_aside": {"cutoff_below_recommended": "The cutoff of 420 eV is below the recommended 500 eV.", "changed_orbitals": "An atom's p, d or f electrons moved to other orbitals or atoms between two SCF runs.", "changed_spin": "The magnetic moment of an atom or the cell changed by 0.2 Bohr magnetons between two SCF runs.", "neb_electronic_states": "The barrier may be based on energies from two different electronic states.", "neb_end_point": "The last end point is at least 0.083 eV higher than another geometry on the same side of the energy maximum, so the barrier from this end point is underestimated.", "band_order_not_read": "Two electronic states cross at the path's highest point."}, "run_times": ["a first look at one charge, with several r²SCAN relaxations side by side, in our DFT code (97 atoms): 602 s on 16 vCPUs (AMD EPYC).", "a stretch of the search, which is many r²SCAN relaxations and elastic bands, in our DFT code, 6 runs (97 atoms): 1,854 to 7,303 s each on 16 vCPUs (AMD EPYC).", "r²SCAN single point, in our DFT code, 8 runs (97 atoms): 14 to 52 s each on 16 vCPUs (AMD EPYC).", "a stretch of the search, which is many r²SCAN relaxations and elastic bands, in our DFT code (289 atoms): 5,242 s on 32 vCPUs (AMD EPYC).", "r²SCAN single point, at the higher cutoff and on the finer mesh, in our DFT code, 2 runs (289 atoms): 748 to 822 s each on 16 vCPUs (AMD EPYC).", "relaxations in r²SCAN and then in HSE06, in our DFT code (97 atoms): 190 s on 16 vCPUs (AMD EPYC).", "elastic bands in r²SCAN and then in HSE06, with their ends' relaxations, in our DFT code (97 atoms): 637 s on 16 vCPUs (AMD EPYC).", "HSE06 single point, in our DFT code (97 atoms): 123 s on 16 vCPUs (AMD EPYC)."]}